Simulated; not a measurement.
{"subject": "A step of wet etching: the Si–O bond of Si(CH₃)₂(OH)–OSiH₃, attacked in water by HF with HCl, with 3 further water molecules", "context": "The cluster is a free molecule that stands for one site of a low-k organosilicate, with no lattice to hold it. The etchant is met in HF–HCl cleans. Clusters and etchants are crossed systematically, so this needn't be a workable etch, and one step's rate isn't a film's etch rate.", "cluster_smiles": "C[Si:1](C)(O)[O:2][SiH3]", "etchant_smiles": "[FH:3].Cl", "numbered_atoms": "1 is the centre, 2 leaves it, and 3 or an atom like it attacks. Protons on N, O, S and halogens are free to move, so the names are of the starting forms.", "total_charge": 0, "method": {"search": "A learned potential (OrbMol-v2), with a correction for the solvent that we fitted to DFT, searched at random for the complexes, intermediates and saddles, with protons passing directly or by way of the other molecules. It kept only paths on which the named etchant breaks the named bond, though a water may bind the centre too, and which leave the cluster's other bonds whole. So an attack by another of the molecules, on another bond or on a capping group may be faster. Most of that search ran on a quicker network that we taught to copy the potential, which then refined the lowest. All structures are closed shells, so no path by way of radicals, or of the solid's own electrons and holes, was searched.", "structures_and_vibrations": "B3LYP-D4 in PySCF, in a C-PCM continuum of water with SMD's radii (but at least 2 Å for metals), then converged the lowest candidates, followed each saddle downhill to both its ends by relaxations in short steps, and gave the vibrations, by differences of its forces. Its basis is def2-SVP on H to F, and def2-TZVP on heavier atoms without the main groups' f functions, with diffuse functions on N, chalcogens and halogens. Every structure, vibration and energy here is from DFT or beyond. ", "energies": "Final energies are single points by PySCF, in the def2-TZVPD basis with density fitting, in SMD's continuum of water at 25 °C, with SMD18's radii for Br and I and at least 2 Å for each metal. Elements past Kr have def2's scalar-relativistic core potentials, and there is no other relativity, no spin–orbit coupling and no counterpoise correction. The second continuum is C-PCM, with 1.2 times the van der Waals radii (1.32 Å for H, and at least 2.4 Å for metals) and no surface tensions. The values in a vacuum are on the same structures. There most ions with two or more negative charges don't bind their last electrons, which only the basis holds in. CCSD(T) is a composite estimate of its basis limit in a vacuum, with ωB97M-V's solvation energy added: Hartree–Fock in quadruple zeta, MP2's correlation extrapolated from triple and quadruple zeta (both by PySCF), and Psi4's DLPNO-CCSD(T) less its local MP2 in triple zeta, with its normal cut-offs, but for a tight one on pairs and looser ones on triples. The bases are jun-cc-pV(n+d)Z for H, B to F and Al to Cl, cc-pwCVnZ for the d block, and aug-cc-pwCVnZ less its highest diffuse shell for the heavier p block, with core potentials from Cu on. The d block's outer cores and the heavier p block's d shells are correlated, and other cores are frozen. On 14 small reactions of ours, the local approximation was 0.014 eV (0.6% of their mean size) from canonical CCSD(T) on average, and at most 0.04 eV (3%), and bound every complex a little too weakly.", "charges_and_bond_orders": "Charges, Wiberg's bond orders (both in intrinsic atomic orbitals) and frontier levels are ωB97M-V's in SMD. Atoms are numbered by their lines in that point's own structure, and angles are in degrees.", "free_energies": "A free energy adds to each method's energy the zero-point and thermal terms of a rigid rotor and harmonic oscillator, with Grimme's free-rotor entropy for soft modes, at 1 mol/L. Each state is the lowest arrangement that was found for it, with no symmetry number or entropy of conformers, so values are for one bond. Changes of conformer and of hydrogen bonds, the moves of protons away from an intermediate's centre or within the reactants' and products' complexes, and a metal's uptake of water are all taken to be fast.", "barriers_and_rates": "The barrier is the largest rise in free energy along the path, from the separate reactants, their complex, or any intermediate that is reached before that rise's top. B3LYP-D4, with estimated thermal terms, judges which minima off the path are so reached. But where such a minimum seemed deep enough to raise the barrier, and its way in lay within about 30 kJ/mol of that top, ωB97M-V at 25 °C settles it for all methods. Every method's barrier is along the path that is lowest by ωB97M-V, which needn't be its own lowest. Rates are Eyring's, with no tunnelling or recrossing. The continuum is that of pure water at 25 °C at every temperature, which is a rough stand-in for a hot or concentrated bath, and its own entropy is counted in the energy. Bringing molecules together costs a gas's entropy here, so a barrier from the separate reactants probably grows too fast with temperature, by roughly 15 kJ/mol in 100 K, and these rates give no reliable activation energy."}, "known_errors": "These calculations missed their check against measurements, in every method. On 31 measured rates of molecules in water, ωB97M-V's barriers are 13 kJ/mol (17%) off on average, which is over a hundredfold in rate. It orders 49 of 53 clearly different pairs of molecules' rates rightly, but its differences are about as far off as the measured ones are large. Against 19 etch rates of Si, Ge and their compounds, each taken as one site's barrier, it's 27 kJ/mol (30%) off, and orders only 16 of 21 clear pairs rightly, so it doesn't predict selectivities. Its 22 activation energies are 30 kJ/mol (51%) too low on average. No molecule tested an oxidation, fluoride's attack on Si, or any bond of Si or Ge but Si–O, and nothing tested HfO₂, ZrO₂, a low-k film or any III–V compound but AlN. For Si–O bonds, ωB97M-V's barriers are 13 kJ/mol (19%) too high on average for four methylsiloxanes with H₃O⁺ and OH⁻, but 30 (30%) too low against six etch rates of silica. In our own tests, three new searches in place of the one, with an earlier and less thorough way of following them up, moved 102 barriers by 4 kJ/mol (6%) on average, 13 of them by over 10, and by at most 26. Converging and vibrating the structures again in a triple-zeta basis on every atom moved 21 smaller cases' barriers by 1.2 kJ/mol (1.4%) on average, and by at most 4. The forces leave out the grid's response. Adding it, on a finer grid, moved 34 structures' free energies by 0.3 kJ/mol on average (0.4% of a typical barrier), and by at most 3.", "separate_reactants": {"about": "The zero of every level is the cluster alone at 1 mol/L, and the etchant together with its waters at 1 mol/L, each in the continuum. That leaves out the coming together of Cl⁻, H₃O⁺ and HF from a dilute bath, whose free energy is +45 kJ/mol by ωB97M-V at 1 mol/L, from three waters round each.", "cluster": {"centre": "Si2", "centre's_charge": 1.73, "centre's_neighbours": [{"atoms": "Si2–O5", "group": "O(Si), which leaves", "length_ang": 1.656, "bond_order": 0.71, "charge": -1.01, "hydrogen_bonds_accepted": 0}, {"atoms": "Si2–C1", "group": "CH₃", "length_ang": 1.851, "bond_order": 0.82, "charge": -0.93, "angle_from_the_leaving_atom": 110}, {"atoms": "Si2–C3", "group": "CH₃", "length_ang": 1.852, "bond_order": 0.81, "charge": -0.93, "angle_from_the_leaving_atom": 107}, {"atoms": "Si2–O4", "group": "OH", "length_ang": 1.665, "bond_order": 0.75, "charge": -0.91, "hydrogen_bonds_accepted": 0, "angle_from_the_leaving_atom": 109}], "highest_filled_eV": -10.404, "lowest_empty_eV": 0.868}, "etchant_with_its_waters": {"molecules": "Cl⁻ + HF + H₃O⁺ + 2 H₂O", "highest_filled_eV": -9.801, "imaginary_modes_counted_as_real_per_cm": ["38i"]}}, "mechanism": "associative: the centre takes a new group, and the bond breaks afterwards", "lowest_path_found": [{"point": "the reactants' complex", "molecules": "Si₂C₂H₁₀O₂ + HF + Cl⁻ + H₃O⁺ + 2 H₂O", "free_energy_at_25_C_kJ_per_mol": {"ωB97M-V": 17.9, "PBE0-D3(BJ)": 13.3, "r²SCAN-D4": 15.1, "LC-ωPBE-D3(BJ)": 17.0, "ωB97M-V in C-PCM": 19.0}, "energy_without_thermal_terms_by_ωB97M-V_kJ_per_mol": -47.4, "centre": "Si2", "centre's_charge": 1.71, "centre's_neighbours": [{"atoms": "Si2–O5", "group": "O(Si), which leaves", "length_ang": 1.675, "bond_order": 0.68, "charge": -1.0, "hydrogen_bonds_accepted": 1}, {"atoms": "Si2–C1", "group": "CH₃", "length_ang": 1.848, "bond_order": 0.84, "charge": -0.92, "angle_from_the_leaving_atom": 107}, {"atoms": "Si2–C3", "group": "CH₃", "length_ang": 1.849, "bond_order": 0.83, "charge": -0.92, "angle_from_the_leaving_atom": 108}, {"atoms": "Si2–O4", "group": "OH", "length_ang": 1.665, "bond_order": 0.74, "charge": -0.87, "hydrogen_bonds_accepted": 1, "angle_from_the_leaving_atom": 107}]}, {"point": "saddle 1", "what": "Between the two ends of its descents, Si2–F7 forms and H22 moves from F7 to O10.", "unstable_mode_per_cm": "244i", "that_mode_mostly_changes": ["F7–H22", "Si2–F7", "O10–H22"], "free_energy_at_25_C_kJ_per_mol": {"ωB97M-V": 59.1, "PBE0-D3(BJ)": 70.8, "r²SCAN-D4": 65.8, "LC-ωPBE-D3(BJ)": 65.0, "ωB97M-V in C-PCM": 60.2}, "energy_without_thermal_terms_by_ωB97M-V_kJ_per_mol": -1.7, "centre": "Si2", "centre's_charge": 1.67, "centre's_neighbours": [{"atoms": "Si2–O5", "group": "O(Si), which leaves", "length_ang": 1.649, "bond_order": 0.73, "charge": -1.0, "hydrogen_bonds_accepted": 0}, {"atoms": "Si2–C1", "group": "CH₃", "length_ang": 1.856, "bond_order": 0.85, "charge": -0.89, "angle_from_the_leaving_atom": 121}, {"atoms": "Si2–C3", "group": "CH₃", "length_ang": 1.851, "bond_order": 0.85, "charge": -0.91, "angle_from_the_leaving_atom": 116}, {"atoms": "Si2–O4", "group": "OH₂", "length_ang": 1.849, "bond_order": 0.46, "charge": -0.71, "hydrogen_bonds_accepted": 0, "angle_from_the_leaving_atom": 93}, {"atoms": "Si2–F7", "group": "F", "length_ang": 2.181, "bond_order": 0.21, "charge": -0.59, "hydrogen_bonds_accepted": 1, "angle_from_the_leaving_atom": 82}], "other_changing_bonds": [{"atoms": "F7–H22", "length_ang": 1.207, "bond_order": 0.35}, {"atoms": "O10–H22", "length_ang": 1.151, "bond_order": 0.48}], "other_imaginary_modes_counted_as_real_per_cm": ["66i"]}, {"point": "intermediate 1", "what": "an adduct", "molecules": "Si₂C₂H₁₁O₂F + Cl⁻ + H₃O⁺ + 2 H₂O", "free_energy_at_25_C_kJ_per_mol": {"ωB97M-V": 51.5, "PBE0-D3(BJ)": 63.2, "r²SCAN-D4": 60.7, "LC-ωPBE-D3(BJ)": 60.2, "ωB97M-V in C-PCM": 56.4}, "energy_without_thermal_terms_by_ωB97M-V_kJ_per_mol": -16.9, "centre": "Si2", "centre's_charge": 1.71, "centre's_neighbours": [{"atoms": "Si2–O5", "group": "O(Si), which leaves", "length_ang": 1.711, "bond_order": 0.64, "charge": -0.96, "hydrogen_bonds_accepted": 1}, {"atoms": "Si2–C1", "group": "CH₃", "length_ang": 1.862, "bond_order": 0.84, "charge": -0.9, "angle_from_the_leaving_atom": 116}, {"atoms": "Si2–C3", "group": "CH₃", "length_ang": 1.864, "bond_order": 0.83, "charge": -0.91, "angle_from_the_leaving_atom": 116}, {"atoms": "Si2–O4", "group": "OH₂", "length_ang": 2.132, "bond_order": 0.28, "charge": -0.74, "hydrogen_bonds_accepted": 0, "angle_from_the_leaving_atom": 84}, {"atoms": "Si2–F7", "group": "F", "length_ang": 1.71, "bond_order": 0.51, "charge": -0.64, "hydrogen_bonds_accepted": 0, "angle_from_the_leaving_atom": 92}]}, {"point": "saddle 2", "what": "Between the two ends of its descents, H24 moves from O9 to O5.", "unstable_mode_per_cm": "422i", "that_mode_mostly_changes": ["O9–H24", "O5–H24"], "free_energy_at_25_C_kJ_per_mol": {"ωB97M-V": 56.6, "PBE0-D3(BJ)": 69.3, "r²SCAN-D4": 65.2, "LC-ωPBE-D3(BJ)": 64.3, "ωB97M-V in C-PCM": 65.2}, "energy_without_thermal_terms_by_ωB97M-V_kJ_per_mol": -10.2, "centre": "Si2", "centre's_charge": 1.71, "centre's_neighbours": [{"atoms": "Si2–O5", "group": "OH(Si), which leaves", "length_ang": 1.767, "bond_order": 0.57, "charge": -0.86, "hydrogen_bonds_accepted": 0}, {"atoms": "Si2–C1", "group": "CH₃", "length_ang": 1.86, "bond_order": 0.84, "charge": -0.91, "angle_from_the_leaving_atom": 116}, {"atoms": "Si2–C3", "group": "CH₃", "length_ang": 1.86, "bond_order": 0.84, "charge": -0.9, "angle_from_the_leaving_atom": 117}, {"atoms": "Si2–O4", "group": "OH₂", "length_ang": 1.995, "bond_order": 0.35, "charge": -0.71, "hydrogen_bonds_accepted": 0, "angle_from_the_leaving_atom": 86}, {"atoms": "Si2–F7", "group": "F", "length_ang": 1.721, "bond_order": 0.48, "charge": -0.63, "hydrogen_bonds_accepted": 0, "angle_from_the_leaving_atom": 86}], "other_changing_bonds": [{"atoms": "O5–H24", "length_ang": 1.162, "bond_order": 0.46}, {"atoms": "O9–H24", "length_ang": 1.271, "bond_order": 0.36}]}, {"point": "intermediate 2", "what": "an adduct", "molecules": "Si₂C₂H₁₂O₂F⁺ + Cl⁻ + 3 H₂O", "free_energy_at_25_C_kJ_per_mol": {"ωB97M-V": 54.4, "PBE0-D3(BJ)": 65.2, "r²SCAN-D4": 62.1, "LC-ωPBE-D3(BJ)": 62.2, "ωB97M-V in C-PCM": 51.0}, "energy_without_thermal_terms_by_ωB97M-V_kJ_per_mol": -15.6, "centre": "Si2", "centre's_charge": 1.71, "centre's_neighbours": [{"atoms": "Si2–O5", "group": "OH(Si), which leaves", "length_ang": 1.794, "bond_order": 0.53, "charge": -0.83, "hydrogen_bonds_accepted": 0}, {"atoms": "Si2–C1", "group": "CH₃", "length_ang": 1.862, "bond_order": 0.83, "charge": -0.91, "angle_from_the_leaving_atom": 116}, {"atoms": "Si2–C3", "group": "CH₃", "length_ang": 1.861, "bond_order": 0.83, "charge": -0.91, "angle_from_the_leaving_atom": 116}, {"atoms": "Si2–O4", "group": "OH₂", "length_ang": 1.898, "bond_order": 0.41, "charge": -0.72, "hydrogen_bonds_accepted": 0, "angle_from_the_leaving_atom": 86}, {"atoms": "Si2–F7", "group": "F", "length_ang": 1.735, "bond_order": 0.47, "charge": -0.63, "hydrogen_bonds_accepted": 0, "angle_from_the_leaving_atom": 83}]}, {"point": "saddle 3", "what": "Between the two ends of its descents, Si2–O5 breaks and H23 moves from O4 to O9.", "unstable_mode_per_cm": "92i", "that_mode_mostly_changes": ["Si2–O5"], "free_energy_at_25_C_kJ_per_mol": {"ωB97M-V": 48.2, "PBE0-D3(BJ)": 59.3, "r²SCAN-D4": 57.5, "LC-ωPBE-D3(BJ)": 58.0, "ωB97M-V in C-PCM": 41.8}, "energy_without_thermal_terms_by_ωB97M-V_kJ_per_mol": -12.1, "note": "By ωB97M-V, with the thermal terms, it lies under a neighbouring minimum, and so is no barrier from that side.", "centre": "Si2", "centre's_charge": 1.74, "centre's_neighbours": [{"atoms": "Si2–O5", "group": "OH(Si), which leaves", "length_ang": 2.284, "bond_order": 0.2, "charge": -0.87, "hydrogen_bonds_accepted": 0}, {"atoms": "Si2–C1", "group": "CH₃", "length_ang": 1.847, "bond_order": 0.85, "charge": -0.91, "angle_from_the_leaving_atom": 85}, {"atoms": "Si2–C3", "group": "CH₃", "length_ang": 1.85, "bond_order": 0.84, "charge": -0.92, "angle_from_the_leaving_atom": 86}, {"atoms": "Si2–O4", "group": "OH₂", "length_ang": 1.791, "bond_order": 0.52, "charge": -0.73, "hydrogen_bonds_accepted": 0, "angle_from_the_leaving_atom": 169}, {"atoms": "Si2–F7", "group": "F", "length_ang": 1.634, "bond_order": 0.62, "charge": -0.57, "hydrogen_bonds_accepted": 0, "angle_from_the_leaving_atom": 78}], "other_changing_bonds": [{"atoms": "O4–H23", "length_ang": 1.032, "bond_order": 0.64}, {"atoms": "O9–H23", "length_ang": 1.523, "bond_order": 0.19}], "other_imaginary_modes_counted_as_real_per_cm": ["11i"]}, {"point": "the products' complex", "molecules": "SiC₂H₇OF + SiH₄O + Cl⁻ + H₃O⁺ + 2 H₂O", "free_energy_at_25_C_kJ_per_mol": {"ωB97M-V": -1.2, "PBE0-D3(BJ)": -0.8, "r²SCAN-D4": -0.5, "LC-ωPBE-D3(BJ)": 5.8, "ωB97M-V in C-PCM": -1.8}, "energy_without_thermal_terms_by_ωB97M-V_kJ_per_mol": -68.6, "centre": "Si2", "centre's_charge": 1.77, "centre's_neighbours": [{"atoms": "Si2–O5", "group": "OH(Si), which leaves", "length_ang": 3.726, "bond_order": 0, "charge": -0.88, "hydrogen_bonds_accepted": 1}, {"atoms": "Si2–C1", "group": "CH₃", "length_ang": 1.843, "bond_order": 0.83, "charge": -0.94}, {"atoms": "Si2–C3", "group": "CH₃", "length_ang": 1.841, "bond_order": 0.84, "charge": -0.93}, {"atoms": "Si2–O4", "group": "OH", "length_ang": 1.655, "bond_order": 0.75, "charge": -0.87, "hydrogen_bonds_accepted": 1}, {"atoms": "Si2–F7", "group": "F", "length_ang": 1.649, "bond_order": 0.59, "charge": -0.58, "hydrogen_bonds_accepted": 1}], "imaginary_modes_counted_as_real_per_cm": ["20i"]}], "barrier": {"at_25_C_kJ_per_mol": {"ωB97M-V": 59.1, "PBE0-D3(BJ)": 70.8, "r²SCAN-D4": 65.8, "LC-ωPBE-D3(BJ)": 65.0, "ωB97M-V in C-PCM": 65.2}, "range_over_the_methods_kJ_per_mol": 11.7, "that_range_as_percent_of_ωB97M-V's_barrier": 20, "by_ωB97M-V_it_runs": "from the separate reactants to saddle 1", "its_parts_by_ωB97M-V_kJ_per_mol": {"energy_in_a_vacuum": -10.4, "the_continuum": 8.7, "zero_point_energy": 9.8, "thermal_enthalpy": 3.2, "minus_T_times_entropy": 47.9}, "the_same_rise_by_the_structures'_B3LYP-D4_kJ_per_mol": 69.7}, "rates": [{"celsius": 25, "barrier_by_ωB97M-V_kJ_per_mol": 59.1, "log10_of_the_rate_per_second_with_1_mol_per_L_of_etchant_with_its_parts_together": {"ωB97M-V": 2.4, "PBE0-D3(BJ)": 0.4, "r²SCAN-D4": 1.3, "LC-ωPBE-D3(BJ)": 1.4, "ωB97M-V in C-PCM": 1.4}}, {"celsius": 80, "barrier_by_ωB97M-V_kJ_per_mol": 68.6, "log10_of_the_rate_per_second_with_1_mol_per_L_of_etchant_with_its_parts_together": {"ωB97M-V": 2.7, "PBE0-D3(BJ)": 1.0, "r²SCAN-D4": 1.7, "LC-ωPBE-D3(BJ)": 1.9, "ωB97M-V in C-PCM": 1.8}}], "another_path": {"mechanism": "associative: the centre takes a new group, and the bond breaks afterwards", "points": ["the reactants' complex", "saddle 1", "intermediate 1", {"point": "saddle 4", "what": "Between the two ends of its descents, Si2–O5 breaks, H23 moves from O4 to O11 and H24 moves from O9 to O5.", "unstable_mode_per_cm": "573i", "that_mode_mostly_changes": ["O9–H24", "O5–H24"], "free_energy_at_25_C_kJ_per_mol": {"ωB97M-V": 63.9, "PBE0-D3(BJ)": 69.0, "r²SCAN-D4": 65.5, "LC-ωPBE-D3(BJ)": 66.5, "ωB97M-V in C-PCM": 64.2}, "energy_without_thermal_terms_by_ωB97M-V_kJ_per_mol": 3.4, "centre": "Si2", "centre's_charge": 1.72, "centre's_neighbours": [{"atoms": "Si2–O5", "group": "OH(Si), which leaves", "length_ang": 1.936, "bond_order": 0.39, "charge": -0.92, "hydrogen_bonds_accepted": 0}, {"atoms": "Si2–C1", "group": "CH₃", "length_ang": 1.863, "bond_order": 0.83, "charge": -0.9, "angle_from_the_leaving_atom": 90}, {"atoms": "Si2–C3", "group": "CH₃", "length_ang": 1.863, "bond_order": 0.83, "charge": -0.91, "angle_from_the_leaving_atom": 93}, {"atoms": "Si2–O4", "group": "OH₂", "length_ang": 1.784, "bond_order": 0.54, "charge": -0.69, "hydrogen_bonds_accepted": 0, "angle_from_the_leaving_atom": 81}, {"atoms": "Si2–F7", "group": "F", "length_ang": 1.722, "bond_order": 0.5, "charge": -0.65, "hydrogen_bonds_accepted": 0, "angle_from_the_leaving_atom": 165}], "other_changing_bonds": [{"atoms": "O4–H23", "length_ang": 1.08, "bond_order": 0.55}, {"atoms": "O5–H24", "length_ang": 1.188, "bond_order": 0.43}, {"atoms": "O9–H24", "length_ang": 1.235, "bond_order": 0.4}, {"atoms": "O11–H23", "length_ang": 1.386, "bond_order": 0.27}]}, "the products' complex"], "barrier_at_25_C_kJ_per_mol": {"ωB97M-V": 63.9, "PBE0-D3(BJ)": 70.8, "r²SCAN-D4": 65.8, "LC-ωPBE-D3(BJ)": 66.5, "ωB97M-V in C-PCM": 64.2}}, "net_reaction": {"about": "That bond's reaction with the neutral reagent, between separate molecules in the continuum with no explicit water, each at 1 mol/L but for water, which is pure. Against eight measured equilibria, ωB97M-V's net reactions are 28 kJ/mol (109%) too favourable for the four in which HF replaces a borate's OH, and 6 (47%) off on average for the rest. Against the NBS tables (Wagman et al., J. Phys. Chem. Ref. Data 11, Suppl. 2, 1982), ωB97M-V in SMD hydrates a lone HF 14 kJ/mol (43%) too weakly, and a water 4 kJ/mol (16%) too strongly, which by itself makes the side with HF too high.", "smiles": "C[Si](C)(O)O[SiH3] + F >> C[Si](C)(O)F + O[SiH3]", "free_energy_at_25_C_kJ_per_mol": {"ωB97M-V": -35.9, "PBE0-D3(BJ)": -33.6, "r²SCAN-D4": -38.2, "LC-ωPBE-D3(BJ)": -32.8, "CCSD(T)": -33.4, "ωB97M-V in C-PCM": -32.7}, "energy_without_thermal_terms_by_ωB97M-V_kJ_per_mol": -30.5}, "other_saddles_or_held_points": {"about": "These are the structures' own B3LYP-D4 energies, with no thermal terms, above the reactants' complex. None is on the paths above.", "list": [{"between": ["the reactants' complex", "a side reaction's product"], "is_a_saddle": true, "energy_kJ_per_mol": 64.2, "changing_bonds_ang": ["Si–O 1.85", "Si–F 2.17", "F–H 1.18", "O–H 1.17"]}, {"between": ["the reactants' complex", "the products' complex"], "is_a_saddle": true, "energy_kJ_per_mol": 82.4, "changing_bonds_ang": ["Si–F 2.07", "O–H 1.36", "F–H 1.31", "O–H 1.49", "O–H 1.09", "O–H 1.08", "O–H 1.04"]}]}, "starts_in_the_search": 10195, "series": ["Si–OSiH₃, with OH or CH₃ on the centre, in which what changes is the number of CH₃ groups on the centre", "Si(CH₃)₂(OH)–OSiH₃ with each etchant"], "structures_ang": {"the separate cluster": ["C 1.816 -0.367 -0.385", "Si -0.008 -0.113 -0.574", "C -0.929 -1.588 -1.212", "O -0.174 1.186 -1.602", "O -0.674 0.280 0.891", "Si -0.570 1.307 2.169", "H 2.277 -0.633 -1.350", "H 2.020 -1.183 0.328", "H 2.305 0.546 -0.009", "H -0.834 -2.437 -0.515", "H -0.529 -1.900 -2.190", "H -2.001 -1.363 -1.333", "H -1.065 1.419 -1.903", "H 0.836 1.416 2.635", "H -1.414 0.773 3.263", "H -1.056 2.657 1.786"], "the reactants' complex": ["C -2.428 0.883 -0.727", "Si -0.590 1.082 -0.735", "C 0.035 2.713 -1.343", "O 0.123 -0.093 -1.675", "O -0.057 0.861 0.837", "Si 1.207 1.372 1.783", "F 2.245 -2.298 0.762", "Cl -1.217 -2.832 -1.935", "O -1.419 -1.195 2.120", "O -0.208 -3.006 0.837", "O 2.587 -0.901 -1.113", "H -2.832 0.993 -1.745", "H -2.717 -0.109 -0.346", "H -2.892 1.649 -0.085", "H 1.137 2.737 -1.347", "H -0.326 3.533 -0.701", "H -0.313 2.901 -2.371", "H -0.343 -0.966 -1.781", "H 0.954 2.755 2.251", "H 1.291 0.453 2.939", "H 2.471 1.338 1.009", "H 2.418 -1.643 -0.088", "H -0.552 -2.974 -0.124", "H -2.367 -1.182 1.912", "H -1.049 -0.380 1.709", "H -0.729 -2.283 1.378", "H 0.765 -2.737 0.819", "H 3.121 -0.128 -0.866", "H 1.686 -0.547 -1.374"], "saddle 1": ["C -1.843 0.853 -0.932", "Si -0.012 0.690 -0.676", "C 1.153 1.975 -1.323", "O 0.241 -0.528 -2.043", "O 0.603 -0.335 0.460", "Si 1.677 -0.387 1.699", "F -0.393 1.934 1.075", "Cl -1.501 -2.819 -1.280", "O -2.058 -1.741 1.653", "O -1.849 0.715 2.473", "O 2.714 -1.334 -2.230", "H -2.137 1.909 -0.843", "H -2.404 0.281 -0.179", "H -2.137 0.488 -1.927", "H 0.786 2.345 -2.294", "H 1.255 2.828 -0.639", "H 2.149 1.534 -1.488", "H 1.196 -0.859 -2.133", "H 2.378 -1.692 1.644", "H 2.670 0.709 1.577", "H 0.978 -0.270 3.001", "H -1.134 1.324 1.808", "H -1.930 -0.242 2.126", "H -2.937 -2.104 1.847", "H -1.869 -2.010 0.720", "H -0.335 -1.350 -1.890", "H -1.473 0.660 3.368", "H 2.909 -1.990 -1.541", "H 3.303 -0.587 -2.033"], "intermediate 1": ["C 0.036 -2.109 -1.557", "Si -0.491 -0.327 -1.444", "C 0.069 1.038 -2.585", "O 1.399 -0.011 -0.508", "O -1.130 0.181 0.060", "Si -2.531 1.068 0.290", "F -2.056 -0.526 -2.104", "Cl 0.822 1.492 3.765", "O -0.153 -0.742 2.234", "O 2.330 -1.915 1.220", "O 1.507 2.347 0.816", "H -0.100 -2.597 -0.577", "H 1.096 -2.208 -1.834", "H -0.577 -2.652 -2.291", "H -0.718 1.319 -3.300", "H 0.958 0.716 -3.150", "H 0.356 1.933 -2.011", "H 1.742 -0.713 0.099", "H -2.415 1.653 1.645", "H -3.730 0.203 0.226", "H -2.612 2.140 -0.727", "H 2.351 -2.802 0.828", "H 1.453 0.848 -0.012", "H -0.529 -0.378 1.339", "H 0.183 0.066 2.819", "H -0.874 -1.191 2.714", "H 1.543 -1.913 1.791", "H 0.792 2.921 0.498", "H 1.279 2.160 1.756"], "saddle 2": ["C 0.465 -1.732 -2.146", "Si -0.103 -0.131 -1.387", "C 0.370 1.582 -1.937", "O 1.560 -0.131 -0.286", "O -0.965 -0.273 0.150", "Si -2.674 -0.300 0.282", "F -1.655 -0.156 -2.131", "Cl 1.970 1.947 1.996", "O 0.110 -0.422 2.326", "O 1.919 -2.339 1.130", "O -1.014 2.958 1.388", "H 0.028 -2.572 -1.579", "H 1.556 -1.852 -2.147", "H 0.094 -1.807 -3.179", "H 1.332 1.545 -2.473", "H 0.510 2.248 -1.071", "H -0.387 2.022 -2.600", "H 1.782 -0.978 0.204", "H -2.867 -0.382 1.747", "H -3.222 -1.506 -0.365", "H -3.256 0.949 -0.237", "H 1.381 -2.021 1.878", "H 1.729 0.611 0.351", "H -0.437 -0.348 1.182", "H 0.731 0.361 2.391", "H -0.541 -0.324 3.041", "H 2.803 -2.491 1.499", "H -1.131 2.865 0.431", "H -0.087 2.675 1.544"], "intermediate 2": ["C 1.918 1.922 0.319", "Si 1.066 0.732 -0.832", "C 0.252 1.128 -2.459", "O -0.577 1.061 0.060", "O 0.889 -0.952 -0.240", "Si 2.040 -2.201 -0.539", "F 2.530 0.121 -1.533", "Cl -3.479 -0.620 2.299", "O -0.906 -1.938 1.160", "O -2.954 0.234 -0.672", "O -0.923 1.161 2.654", "H 1.320 2.832 0.474", "H 2.048 1.442 1.304", "H 2.913 2.202 -0.052", "H 0.991 1.264 -3.260", "H -0.410 0.293 -2.747", "H -0.372 2.031 -2.385", "H -1.457 0.713 -0.291", "H 1.423 -3.348 0.162", "H 2.128 -2.482 -1.981", "H 3.331 -1.865 0.083", "H -2.948 -0.564 -1.224", "H -0.638 1.095 1.066", "H 0.052 -1.268 0.351", "H -1.712 -1.465 1.491", "H -1.238 -2.738 0.723", "H -3.268 -0.070 0.213", "H -0.268 0.652 3.156", "H -1.752 0.626 2.700"], "saddle 3": ["C -0.878 0.558 -1.738", "Si -0.344 -0.245 -0.163", "C 0.872 0.524 1.001", "O 0.638 -1.562 -0.876", "O -1.886 1.114 0.831", "Si -3.026 0.640 1.951", "F -1.357 -1.328 0.522", "Cl 4.586 -2.753 -0.885", "O 2.550 -1.088 -2.497", "O -1.358 3.672 0.465", "O 1.929 -3.162 0.632", "H -0.143 0.374 -2.537", "H -1.845 0.136 -2.060", "H -1.004 1.642 -1.614", "H 0.720 0.128 2.018", "H 0.745 1.616 1.042", "H 1.903 0.296 0.692", "H 1.088 -2.240 -0.242", "H -3.680 1.863 2.476", "H -4.031 -0.229 1.300", "H -2.374 -0.093 3.061", "H -2.051 4.123 -0.044", "H 1.365 -1.317 -1.568", "H 2.821 -0.156 -2.496", "H 3.284 -1.575 -2.033", "H -1.707 2.093 0.709", "H -1.299 4.171 1.296", "H 1.657 -4.090 0.553", "H 2.826 -3.112 0.203"], "the products' complex": ["C -2.596 -1.743 -1.747", "Si -1.834 -0.941 -0.272", "C -2.381 -1.537 1.381", "O -0.180 -1.004 -0.311", "O 1.149 0.333 1.561", "Si 1.423 -0.186 3.115", "F -2.216 0.661 -0.363", "Cl 1.058 -0.149 -2.985", "O 1.754 2.363 0.099", "O 3.412 1.350 -1.575", "O -0.200 2.375 -1.559", "H -2.215 -1.294 -2.678", "H -3.692 -1.627 -1.726", "H -2.363 -2.820 -1.759", "H -3.470 -1.416 1.497", "H -2.138 -2.605 1.500", "H -1.880 -0.976 2.187", "H 0.271 -0.791 -1.173", "H 2.288 0.841 3.738", "H 2.104 -1.504 3.110", "H 0.148 -0.301 3.863", "H 2.766 0.793 -2.078", "H 0.662 -0.236 0.900", "H 1.542 1.612 0.752", "H 2.494 1.993 -0.514", "H 0.928 2.435 -0.518", "H 4.042 0.722 -1.184", "H 0.122 1.638 -2.132", "H -0.995 2.013 -1.128"], "saddle 4": ["C -1.590 0.622 -1.843", "Si -1.156 -0.785 -0.702", "C -2.371 -1.565 0.475", "O 0.549 -1.296 -0.583", "O -0.552 0.487 0.626", "Si -1.038 0.827 2.183", "F -1.267 -2.009 -1.908", "Cl 3.545 1.437 1.681", "O 1.202 1.948 -0.185", "O 2.044 0.834 -2.463", "O 2.098 -1.229 1.329", "H -2.121 1.418 -1.300", "H -2.209 0.281 -2.685", "H -0.670 1.065 -2.258", "H -3.032 -2.263 -0.059", "H -1.844 -2.132 1.259", "H -3.005 -0.814 0.972", "H 0.784 -2.085 -1.101", "H -0.157 1.914 2.669", "H -0.888 -0.368 3.045", "H -2.448 1.278 2.202", "H 3.001 0.916 -2.598", "H 1.196 -1.210 0.277", "H 0.306 1.201 0.220", "H 1.527 1.588 -1.060", "H 1.978 1.850 0.438", "H 1.899 -0.108 -2.276", "H 2.560 -0.356 1.478", "H 1.660 -1.445 2.168"]}, "run_times": ["search by a learned potential (OrbMol-v2) plus a model of solvation (29 atoms): 650 s on 32 vCPUs (Intel Xeon).", "convergence of saddles, with the descents to their ends, by B3LYP-D4 in C-PCM water, in PySCF, 9 runs (29 atoms): 731 to 1,787 s each on 8 vCPUs (AMD EPYC, Intel Xeon).", "relaxation of the lowest candidates by B3LYP-D4 in C-PCM water, in PySCF, 5 runs (29 atoms): 545 to 941 s each on 8 vCPUs (AMD EPYC, Intel Xeon).", "vibrations by B3LYP-D4 in C-PCM water, in PySCF, 8 runs (29 atoms): 465 to 932 s each on 32 vCPUs (AMD EPYC, Intel Xeon).", "def2-TZVPD single points in PySCF, in four functionals in SMD water, and in ωB97M-V also in C-PCM and a vacuum, 15 runs (2 to 29 atoms): 11 to 1,593 s each on 4 vCPUs (AMD EPYC, Intel Xeon).", "search by a learned potential (OrbMol-v2) plus a model of solvation, 3 runs (12 to 16 atoms): 17 to 255 s each on 16 vCPUs (AMD EPYC, Intel Xeon).", "relaxation of the lowest candidates by B3LYP-D4 in C-PCM water, in PySCF, 5 runs (2 to 16 atoms): 12 to 258 s each on 4 vCPUs (AMD EPYC).", "vibrations by B3LYP-D4 in C-PCM water, in PySCF (16 atoms): 156 s on 16 vCPUs (AMD EPYC).", "vibrations by B3LYP-D4 in C-PCM water, in PySCF, 4 runs (2 to 13 atoms): 7 to 175 s each on 4 vCPUs (AMD EPYC).", "search by a learned potential (OrbMol-v2) plus a model of solvation, 2 runs (2 to 6 atoms): 11 to 18 s each on 4 vCPUs (AMD EPYC)."]}